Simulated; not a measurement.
{"formula": "ZnSc2VO6", "space_group": "P1", "property": "magnetic ordering temperature, exchange couplings and magnons", "method": {"name": "r²SCAN+U (U = 1 eV on V) fit to collinear orders' energies, with a classical Monte Carlo", "program": "The DFT code and UppASD 6.0.2", "known_error": "On oxides and fluorides with a U it was mostly too low, and came within a quarter of the measured ordering temperature for 7 of 9 in our first test but only 1 of 11 in a second, where it gave 0.1 to 2 times the measured one, and it was far too high for a ferromagnetic iodide."}, "notes": ["The couplings are from the energies of collinear orders, with the relaxed crystal held. 20 runs were made, in cells of up to 40 atoms. The k-meshes have 24 to 60 points.", "The Curie–Weiss temperature is much rougher than an ordering temperature, and can have the wrong sign where couplings compete.", "A coupling's neighbours are the number of such pairs that an atom of its first site has, on average.", "With the same couplings, quantum spins S would have mean-field and Curie–Weiss temperatures (S + 1)/S times as large as these classical ones.", "With a U the couplings and magnons may still be too strong. Classical spins order too low, which can hide that in the temperature.", "The remaining notes are on the crystal's structure and ground state.", "r²SCAN+U can choose the wrong magnetic order, or give one to a crystal that really has none.", "A U can give moments to a compound with one d electron that really has none, as it does the metal SrVO₃, and VO₂, whose ions really pair."], "structure": {"cell": {"a": 5.155, "b": 5.199, "c": 5.548, "alpha": 91.34, "beta": 117.37, "gamma": 119.05}, "sites": [["Zn", "1a", 0, 0, 0], ["Sc", "1a", 0.4538, 0.2141, 0.6668], ["Sc", "1a", 0.467, 0.7329, 0.1753], ["V", "1a", 0.0479, 0.5213, 0.5556], ["O", "1a", 0.2429, 0.7928, 0.3738], ["O", "1a", 0.2501, 0.9145, 0.8585], ["O", "1a", 0.5307, 0.6151, 0.8437], ["O", "1a", 0.6171, 0.4392, 0.3787], ["O", "1a", 0.9596, 0.3259, 0.8484], ["O", "1a", 0.9642, 0.1485, 0.358]], "relaxed_in": "r²SCAN+U (U = 1 eV on V)", "starting_structure": "a calculated one from the Alexandria database"}, "values": {"curie_temperature_K": 8.7, "mean_field_temperature_K": 11, "curie_weiss_temperature_K": 11, "model_keeps_the_order": true, "magnon_bandwidth_meV": 8.8, "spin_wave_stiffness_meV_Å2": 27, "exchange_stiffness_pJ_per_m": 0.1, "mean_spins_with_what_they_induce_μB": {"V": 1.0}, "chief_couplings": [{"pair": "V–V", "distance_Å": 5.16, "neighbours": 2, "J_meV": 0.33}, {"pair": "V–V", "distance_Å": 5.2, "neighbours": 2, "J_meV": 0.3}, {"pair": "V–V", "distance_Å": 5.25, "neighbours": 2, "J_meV": 0.21}, {"pair": "V–V", "distance_Å": 5.54, "neighbours": 4, "J_meV": 0.23}, {"pair": "V–V", "distance_Å": 5.57, "neighbours": 2, "J_meV": 0.12}]}, "ground_state": {"method": "r²SCAN+U", "program": "dft", "energy_above_hull_meV_per_atom": 45, "magnetic_order": "ferromagnetic"}, "notes_on_the_results": {"notes": ["They are fitted to E = −Σ J e·e over pairs of unit vectors, so a positive J favours parallel spins. There are 7 couplings, out to 7.5 Å, which take in those of longer bonds. Of the couplings, 1 is too small to tell from none, and taken as none. The fit misses the energies by 0.02 meV per spin, where those energies span 2.2 meV per spin.", "All of one atom's couplings add up to: V +2.85 meV.", "In the model this order is stable against every small turn, so no spiral, canting or other order lies lower.", "The magnons are from linear spin-wave theory without anisotropy. Their stiffness is the geometric mean of three principal values that run from 24 to 31 meV Å²."]}, "run_times": {"this_property": ["r²SCAN+U single point, 20 runs (spin-polarised): from 16 s (20 atoms, 48 k-points) to 40 s (40 atoms, 24 k-points) on 16 vCPUs (AMD EPYC), summing to 8.3 min.", "UppASD, classical Heisenberg Monte Carlo temperature scan with the model's ground state and spin waves (1 spin and 6 couplings per cell, supercells of some thousands of spins): 16 s on 16 vCPUs (Intel Xeon).", "Together these used 2.3 vCPU-hours."]}}